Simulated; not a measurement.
{"formula": "PtCrSe4", "space_group": "C2/m", "property": "magnetic moments under pressure", "method": {"name": "r²SCAN+rVV10, from cells of slightly less and more volume with the shape and atoms relaxed, at 0 K", "program": "dft", "known_error": "In our tests of r²SCAN on three strongly magnetic metals, the net moment's fall with pressure was within 12% of the measured one in two of them, but three times too small in YFe₂, and in 29 crystals whose d ln m/d ln V was 1 or more, another meta-GGA found no magnetic order in half, and typically differed by a factor of two in the rest."}, "notes": ["Its molecules, chains or layers are only weakly bound to one another, so the modulus, and any slope per GPa, is rough.", "The values leave out spin–orbit coupling.", "The remaining notes are on the crystal's structure and ground state.", "Without a U, r²SCAN+rVV10 can turn an insulating sulfide or selenide with moments into a metal, as r²SCAN did GaV₄S₈ in our tests, though most such metals had no gap in HSE06 either.", "r²SCAN+rVV10 can give a metal moments that are too large, or that the real one lacks, and can choose the wrong order."], "values": {"log_moment_slope_with_log_volume": 0.34, "hydrostatic_bulk_modulus_GPa": 49.5}, "structure": {"cell": {"a": 12.331, "b": 3.689, "c": 6.313, "beta": 120.63}, "sites": [["Pt", "2a", 0, 0, 0], ["Cr", "2d", 0, 0.5, 0.5], ["Se", "4i", 0.1271, 0, 0.4636], ["Se", "4i", 0.3733, 0, 0.0377]], "relaxed_in": "r²SCAN+rVV10", "starting_structure": "a calculated one from the Alexandria database"}, "ground_state": {"method": "r²SCAN+rVV10", "program": "dft", "energy_above_hull_meV_per_atom": 37, "magnetic_order": "antiferromagnetic"}, "notes_on_the_results": {"notes": ["With 2% less and more volume (steps of 0.02 in ln V), and the shape and atoms relaxed, in the same magnetic order, the pressure changes by +1.08 and −0.90 GPa, which is a bulk modulus of 49.5 GPa. Each 1% of volume changes a by 0.57%, b by 0.15% and c by 0.13%, and the angles too.", "The integral of the spin density's size, which is 0.61 μB per atom, changes by −0.69% when squeezed and by +0.66% when stretched, so d ln m/d ln V is 0.34."]}, "run_times": {"this_property": ["r²SCAN+rVV10 relaxation in a fixed cell, 9 runs (12 atoms, 432 k-points, spin-polarised): from 36 s (2 steps) to 4.1 min (4 steps) on 16 vCPUs, summing to 19 min."]}}